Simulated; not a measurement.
{"formula": "BiSCl", "space_group": "Pnma", "property": "relaxed structure and ground state", "method": {"name": "r²SCAN", "program": "VASP 6.6.1", "in_general": "The crystal is relaxed with density functional theory in VASP, a plane-wave PAW code, using r²SCAN, a meta-GGA functional, with spin. DFT starts from a learned potential's guess (PET-MAD or PET-OMat) where that lies near the starting structure, and from the starting structure too where the guess goes far. A few collinear magnetic orders are tried wherever a moment survives, and the relaxation keeps the starting symmetry unless such an order lowers it. All this is at 0 K, for perfectly ordered crystals, without zero-point energy, spin–orbit coupling, a Hubbard U or long-range dispersion forces. VASP gives the energies, forces and stresses, and our own optimiser moves the atoms and the cell, with the stress corrected for the finite cutoff.", "caveats": ["Spin–orbit coupling, which is left out, may narrow this gap. In our tests on 266 insulators with bismuth, pooled over methods from PBE and r²SCAN to hybrids and G₀W₀, it took 0.45 eV off the gap in the median, and up to 1.7."]}, "values": {"volume_Å3_per_atom": 27.09, "density_g_per_cm3": 5.65, "formation_energy_eV_per_atom": -0.779, "cohesive_energy_eV_per_atom": 2.94, "band_gap_eV": 2.26, "least_direct_gap_eV": 2.36, "magnetic_order": "none"}, "structure": {"cell": {"a": 7.821, "b": 4.001, "c": 10.388}, "sites": [["Bi", "4c", 0.1302, 0.25, 0.1318], ["S", "4c", 0.3187, 0.25, 0.4584], ["Cl", "4c", 0.0267, 0.25, 0.7032]], "relaxed_in": "r²SCAN", "starting_structure": "a measured one from the Crystallography Open Database", "before_relaxation": {"space_group": "Pnma", "cell": {"a": 7.751, "b": 3.995, "c": 9.992}, "sites": [["Bi", "4c", 0.1397, 0.25, 0.1323], ["S", "4c", 0.3214, 0.25, 0.4514], ["Cl", "4c", 0.0194, 0.25, 0.6927]]}}, "measured": ["Measured at an unlisted temperature: a = 7.751 Å, b = 3.995 Å and c = 9.992 Å (Voutsas and Rentzeperis, Zeitschrift für Kristallographie 152, 109, 1980; COD 8103601). The relaxed volume is 5.1% larger. In the measured cell, the relaxed fractional coordinates put every atom within 0.12 Å of its measured place."], "notes_on_the_results": {"notes": ["Relaxed BiSCl: space group Pnma, 12 atoms in the primitive cell, 27.09 Å³ per atom, 5.65 g/cm³", "Neighbours: Bi has 3 S (1 at 2.61 and 2 at 2.72 Å) and 4 Cl (2 at 2.91 and 2 at 3.43 Å). S has 3 Bi (1 at 2.61 and 2 at 2.72 Å). Cl has 4 Bi (2 at 2.91 and 2 at 3.43 Å, the nearest two 87° apart). The shortest Bi–Bi distance is 3.96 Å.", "The strongest bonds, judged by their lengths, form chains, and the shortest contact between those is S–Cl at 3.42 Å.", "Formation energy: −0.779 eV per atom, from rhombohedral Bi (space group R-3m), orthorhombic S₈ (space group Fddd) and Cl₂ molecules.", "Magnetism: no moments survive from a start with parallel spins.", "Band gap (r²SCAN): 2.26 eV, indirect, from a point near k = (0, 0.19, 0) to Γ. At their nearest, the two edges' k-points lie 0.30 Å⁻¹ apart. The least direct gap is 2.36 eV, at Γ. Spin–orbit coupling, which is left out, may narrow this gap. In our tests on 266 insulators with bismuth, pooled over methods from PBE and r²SCAN to hybrids and G₀W₀, it took 0.45 eV off the gap in the median, and up to 1.7. Here k is in the reciprocal axes of the conventional cell."]}, "run_times": {"this_calculation": ["VASP, r²SCAN single point (12 atoms, 16 k-points, spin-polarised, light settings): 2.7 min on 4 vCPUs (AMD EPYC).", "The learned potential PET-OMat, finite-difference Hessian to precondition DFT's relaxation, 2 runs (12 atoms): 10 to 12 s each on 4 vCPUs (AMD EPYC).", "VASP, r²SCAN relaxation (12 atoms, 16 k-points, 7 steps): 17 min on 4 vCPUs (AMD EPYC).", "VASP, r²SCAN relaxation (12 atoms, 60 k-points, 3 steps): 3.9 min on 16 vCPUs (AMD EPYC).", "VASP, r²SCAN single point with band energies (12 atoms, 36 k-points, bands at 89 k-points): 4.1 min on 16 vCPUs (AMD EPYC).", "Together these used 3.4 vCPU-hours."]}}